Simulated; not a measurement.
{"series": "Guests between the atoms in BaTiO3 (R3m)", "what_changes": "the guest", "about": "These values are gathered from the members' own records, and the series may have further members that aren't given here. A pair of members is compared in the methods that have both. The methods disagree on it if two put it in opposite orders, each by more than any stated margin, and it's otherwise too close to tell if one is within that margin. Signs are counted likewise. A percentage is null where the mean size is within the margin. Agreement between methods doesn't show that they're right.", "quantities": [{"quantity": "the donor level, at which it stops being positive, in eV below the conduction-band bottom", "methods_and_checks": ["Each member is one guest atom in a supercell at one k-point, corrected for the cell's size, and usually by a larger cell in r²SCAN, which in narrow gaps has four. With VASP its structures were searched for in PBEsol and relaxed in r²SCAN, with rVV10 where that is named. The hybrids HSE06 and DD-RSH-CAM, in our DFT code, start mainly from those and from each other's, and r²SCAN's levels are set against HSE06's band edges, so the three aren't independent. Spin–orbit coupling is left out. Where an element has several sites, members may be on different ones. A value that isn't settled is left out, and the members' own records have further doubts. On 104 measured levels r²SCAN was 14% of the gap off on average, which passed our mark. It missed on 3d metals on a site and in Ge. On 105 measured levels HSE06 was 13% of the gap off on average, which passed our mark. It missed on 3d metals on a site, on interstitials and in Ge. On 98 measured levels DD-RSH-CAM was 16% of the gap off on average, which passed our mark. It missed on 3d metals on a site, on interstitials, in Ge, on single acceptors, on interstitial hydrogen and on 3d metals. The tests of the method as it's run here weren't blind: the calculation, and our rules for which values count, were refined after results on those cases had been seen, though nothing was fitted to them. In earlier blind tests against measurement, all three passed our mark on hydrogen and missed it on single donors, and r²SCAN passed it on 3d metals and missed it on single acceptors. A level in the gap is never negative, so the tally of signs says nothing here."], "members": [{"member": "H", "note": "It isn't settled in r²SCAN.", "HSE06": 0.65, "DD-RSH-CAM": 1.37}, {"member": "Li", "note": "It isn't settled in r²SCAN. It has no larger supercell.", "HSE06": 0.48, "DD-RSH-CAM": 1.18}, {"member": "B", "note": "None is counted, though there may be one, in r²SCAN. It isn't settled in HSE06 and DD-RSH-CAM."}, {"member": "C", "note": "It is (+2/−1) in each method.", "r²SCAN": 0.87, "HSE06": 0.85, "DD-RSH-CAM": 1.24}, {"member": "N", "note": "It is (+2/0) in r²SCAN and HSE06. It was also given starting structures that our other runs suggested, which other members may have lacked. At a charge of −3 it has taken one O's site in r²SCAN, so the atom without a site is the host's.", "r²SCAN": 2.12, "HSE06": 2.1, "DD-RSH-CAM": 2.54}, {"member": "F", "note": "It is (+1/−1) in each method. At a charge of +2 and +1 it has taken one O's site in r²SCAN, so the atom without a site is the host's.", "r²SCAN": 1.3, "HSE06": 1.38, "DD-RSH-CAM": 1.74}, {"member": "Na", "note": "None is counted, though there may be one, in r²SCAN. It isn't settled in HSE06 and DD-RSH-CAM."}, {"member": "Al", "note": "None is counted, though there may be one, in r²SCAN. It isn't settled in HSE06 and DD-RSH-CAM."}, {"member": "Si", "note": "None is counted, though there may be one, in r²SCAN. It isn't settled in HSE06 and DD-RSH-CAM."}, {"member": "P", "note": "It is (+2/−1) in HSE06 and DD-RSH-CAM. It isn't settled in r²SCAN.", "HSE06": 0.42, "DD-RSH-CAM": 0.73}, {"member": "Cl", "note": "It is (+1/−1) in each method. At a charge of +1 and −1 it has taken one O's site in r²SCAN, so the atom without a site is the host's.", "r²SCAN": 1.26, "HSE06": 1.37, "DD-RSH-CAM": 1.72}, {"member": "Ar", "note": "It is (+2/0) in each method. At a charge of +3, +2 and 0 it has taken one O's site in r²SCAN, so the atom without a site is the host's. Its charges are probably the host's.", "r²SCAN": 1.56, "HSE06": 1.67, "DD-RSH-CAM": 2.03}, {"member": "K", "note": "None is counted, though there may be one, in r²SCAN. It isn't settled in HSE06 and DD-RSH-CAM."}, {"member": "Cr", "note": "It is (+2/0) in HSE06 and DD-RSH-CAM. None is counted, though there may be one, in r²SCAN.", "HSE06": 0.46, "DD-RSH-CAM": 1.15}, {"member": "Fe", "note": "None is counted, though there may be one, in r²SCAN. It isn't settled in HSE06 and DD-RSH-CAM. At a charge of −2 the larger supercell gave no usable energy for its lowest state."}, {"member": "Co", "note": "It is (+1/−1) in DD-RSH-CAM. It isn't settled in r²SCAN. At a charge of 0 the larger supercell gave no usable energy for its lowest state.", "HSE06": 0.62, "DD-RSH-CAM": 1.01}, {"member": "Ni", "r²SCAN": 0.2, "HSE06": 0.44, "DD-RSH-CAM": 1.2}, {"member": "As", "note": "It is (+1/−1) in each method. It was also given starting structures that our other runs suggested, which other members may have lacked. At a charge of −3 it has taken one O's site in r²SCAN, so the atom without a site is the host's.", "r²SCAN": 0.77, "HSE06": 0.82, "DD-RSH-CAM": 1.19}, {"member": "Mo", "note": "It is (+1/−1) in HSE06. At a charge of +6, +5, +4 and +3 it has taken one Ti's site in r²SCAN, so the atom without a site is the host's.", "r²SCAN": 0.23, "HSE06": 0.46, "DD-RSH-CAM": 1.21}, {"member": "Ru", "note": "It has no larger supercell. It was also given starting structures that our other runs suggested, which other members may have lacked. At a charge of +7, +6 and +5 it has taken one Ti's site in r²SCAN, so the atom without a site is the host's.", "r²SCAN": 0.85, "HSE06": 0.83, "DD-RSH-CAM": 1.1}, {"member": "Pd", "note": "It is (+2/0) in HSE06.", "r²SCAN": 0.88, "HSE06": 1.07, "DD-RSH-CAM": 1.53}, {"member": "Ta", "note": "None is counted, though there may be one, in r²SCAN. It isn't settled in HSE06 and DD-RSH-CAM. It was also given starting structures that our other runs suggested, which other members may have lacked. At a charge of +5 and +4 it has taken one Ti's site in r²SCAN, so the atom without a site is the host's."}, {"member": "W", "note": "It is (+2/0) in HSE06 and DD-RSH-CAM. It isn't settled in r²SCAN. HSE06 isn't given the part of the larger supercell's change that it has already gained. It was also given starting structures that our other runs suggested, which other members may have lacked. At a charge of +6, +5, +3, +2, +1 and 0 it has taken one Ti's site in r²SCAN, so the atom without a site is the host's.", "HSE06": 0.41, "DD-RSH-CAM": 0.7}, {"member": "Pt", "note": "None is counted, though there may be one, in r²SCAN. It isn't settled in HSE06 and DD-RSH-CAM. It has no larger supercell."}, {"member": "Au", "note": "None is counted, though there may be one, in r²SCAN. It isn't settled in HSE06 and DD-RSH-CAM."}], "agreement": {"margin": 0.05, "all methods": {"on_each_member's_sign": {"agree": 16, "disagree": 0}, "on_each_pair's_order": {"agree": 83, "disagree": 11, "too_close_to_tell": 26}}, "DD-RSH-CAM against HSE06": {"on_each_member's_sign": {"agree": 16, "disagree": 0}, "on_each_pair's_order": {"agree": 85, "disagree": 10, "too_close_to_tell": 25}, "mean_difference": 0.476, "mean_absolute_difference_as_percent_of_the_mean_size": 54.2, "mean_absolute_difference_in_changes_between_members_as_percent_of_their_mean_size": 35.8}, "r²SCAN against HSE06": {"on_each_member's_sign": {"agree": 10, "disagree": 0}, "on_each_pair's_order": {"agree": 38, "disagree": 0, "too_close_to_tell": 7}, "mean_difference": -0.095, "mean_absolute_difference_as_percent_of_the_mean_size": 9.7, "mean_absolute_difference_in_changes_between_members_as_percent_of_their_mean_size": 19.1}}}, {"quantity": "the acceptor level, at which it turns negative, in eV above the valence-band top", "methods_and_checks": ["Each member is one guest atom in a supercell at one k-point, corrected for the cell's size, and usually by a larger cell in r²SCAN, which in narrow gaps has four. With VASP its structures were searched for in PBEsol and relaxed in r²SCAN, with rVV10 where that is named. The hybrids HSE06 and DD-RSH-CAM, in our DFT code, start mainly from those and from each other's, and r²SCAN's levels are set against HSE06's band edges, so the three aren't independent. Spin–orbit coupling is left out. Where an element has several sites, members may be on different ones. A value that isn't settled is left out, and the members' own records have further doubts. On 104 measured levels r²SCAN was 14% of the gap off on average, which passed our mark. It missed on 3d metals on a site and in Ge. On 105 measured levels HSE06 was 13% of the gap off on average, which passed our mark. It missed on 3d metals on a site, on interstitials and in Ge. On 98 measured levels DD-RSH-CAM was 16% of the gap off on average, which passed our mark. It missed on 3d metals on a site, on interstitials, in Ge, on single acceptors, on interstitial hydrogen and on 3d metals. The tests of the method as it's run here weren't blind: the calculation, and our rules for which values count, were refined after results on those cases had been seen, though nothing was fitted to them. In earlier blind tests against measurement, all three passed our mark on hydrogen and missed it on single donors, and r²SCAN passed it on 3d metals and missed it on single acceptors. A level in the gap is never negative, so the tally of signs says nothing here."], "members": [{"member": "H", "note": "None is counted, though there may be one, in each method."}, {"member": "Li", "note": "None is counted, though there may be one, in each method. It has no larger supercell."}, {"member": "B", "note": "None is counted, though there may be one, in r²SCAN. It isn't settled in HSE06 and DD-RSH-CAM."}, {"member": "C", "note": "It is (+2/−1) in each method.", "r²SCAN": 3.09, "HSE06": 3.3, "DD-RSH-CAM": 3.95}, {"member": "N", "note": "It was also given starting structures that our other runs suggested, which other members may have lacked. At a charge of −3 it has taken one O's site in r²SCAN, so the atom without a site is the host's.", "r²SCAN": 2.63, "HSE06": 2.77, "DD-RSH-CAM": 3.49}, {"member": "F", "note": "It is (+1/−1) in each method. At a charge of +2 and +1 it has taken one O's site in r²SCAN, so the atom without a site is the host's.", "r²SCAN": 2.65, "HSE06": 2.78, "DD-RSH-CAM": 3.45}, {"member": "Na", "note": "None is counted, though there may be one, in r²SCAN. It isn't settled in HSE06 and DD-RSH-CAM."}, {"member": "Mg", "note": "None is counted, though there may be one, in r²SCAN. It isn't settled in HSE06 and DD-RSH-CAM."}, {"member": "Al", "note": "None is counted, though there may be one, in r²SCAN. It isn't settled in HSE06 and DD-RSH-CAM."}, {"member": "Si", "note": "None is counted, though there may be one, in r²SCAN. It isn't settled in HSE06 and DD-RSH-CAM."}, {"member": "P", "note": "It is (+2/−1) in HSE06 and DD-RSH-CAM. It isn't settled in r²SCAN.", "HSE06": 3.74, "DD-RSH-CAM": 4.46}, {"member": "Cl", "note": "It is (+1/−1) in each method. At a charge of +1 and −1 it has taken one O's site in r²SCAN, so the atom without a site is the host's.", "r²SCAN": 2.7, "HSE06": 2.79, "DD-RSH-CAM": 3.47}, {"member": "Ar", "note": "None is counted, though there may be one, in each method. At a charge of +3, +2 and 0 it has taken one O's site in r²SCAN, so the atom without a site is the host's. Its charges are probably the host's."}, {"member": "K", "note": "None is counted, though there may be one, in r²SCAN. It isn't settled in HSE06 and DD-RSH-CAM."}, {"member": "Cr", "note": "None is counted, though there may be one, in r²SCAN and HSE06. It isn't settled in DD-RSH-CAM."}, {"member": "Fe", "note": "None is counted, though there may be one, in r²SCAN. It isn't settled in HSE06 and DD-RSH-CAM. At a charge of −2 the larger supercell gave no usable energy for its lowest state."}, {"member": "Co", "note": "It is (+1/−1) in DD-RSH-CAM. It isn't settled in r²SCAN. At a charge of 0 the larger supercell gave no usable energy for its lowest state.", "HSE06": 3.74, "DD-RSH-CAM": 4.18}, {"member": "Ni", "note": "None is counted, though there may be one, in each method."}, {"member": "Cu", "note": "None is counted, though there may be one, in each method."}, {"member": "Zn", "note": "None is counted, though there may be one, in each method."}, {"member": "As", "note": "It is (+1/−1) in each method. It was also given starting structures that our other runs suggested, which other members may have lacked. At a charge of −3 it has taken one O's site in r²SCAN, so the atom without a site is the host's.", "r²SCAN": 3.19, "HSE06": 3.34, "DD-RSH-CAM": 4.0}, {"member": "Mo", "note": "It is (+1/−1) in HSE06. None is counted, though there may be one, in r²SCAN. At a charge of +6, +5, +4 and +3 it has taken one Ti's site in r²SCAN, so the atom without a site is the host's.", "HSE06": 3.7, "DD-RSH-CAM": 4.06}, {"member": "Ru", "note": "None is counted, though there may be one, in each method. It has no larger supercell. It was also given starting structures that our other runs suggested, which other members may have lacked. At a charge of +7, +6 and +5 it has taken one Ti's site in r²SCAN, so the atom without a site is the host's."}, {"member": "Pd", "note": "None is counted, though there may be one, in each method."}, {"member": "Ag", "note": "None is counted, though there may be one, in each method."}, {"member": "Ta", "note": "None is counted, though there may be one, in r²SCAN. It isn't settled in HSE06 and DD-RSH-CAM. It was also given starting structures that our other runs suggested, which other members may have lacked. At a charge of +5 and +4 it has taken one Ti's site in r²SCAN, so the atom without a site is the host's."}, {"member": "Pt", "note": "None is counted, though there may be one, in r²SCAN. It isn't settled in HSE06 and DD-RSH-CAM. It has no larger supercell."}, {"member": "Au", "note": "None is counted, though there may be one, in r²SCAN. It isn't settled in HSE06 and DD-RSH-CAM."}], "agreement": {"margin": 0.05, "all methods": {"on_each_member's_sign": {"agree": 8, "disagree": 0}, "on_each_pair's_order": {"agree": 21, "disagree": 0, "too_close_to_tell": 7}}, "DD-RSH-CAM against HSE06": {"on_each_member's_sign": {"agree": 8, "disagree": 0}, "on_each_pair's_order": {"agree": 21, "disagree": 0, "too_close_to_tell": 7}, "mean_difference": 0.613, "mean_absolute_difference_as_percent_of_the_mean_size": 18.7, "mean_absolute_difference_in_changes_between_members_as_percent_of_their_mean_size": 28.0}, "r²SCAN against HSE06": {"on_each_member's_sign": {"agree": 5, "disagree": 0}, "on_each_pair's_order": {"agree": 6, "disagree": 0, "too_close_to_tell": 4}, "mean_difference": -0.144, "mean_absolute_difference_as_percent_of_the_mean_size": 4.8, "mean_absolute_difference_in_changes_between_members_as_percent_of_their_mean_size": 15.7}}}, {"quantity": "formation energy from the elements at 0 K, with the Fermi level in mid-gap, in eV", "methods_and_checks": ["The guest comes from its element at 0 K, and any atom that it replaces returns to its own, so no compound limits their chemical potentials. The Fermi level is in the middle of HSE06's gap, and each method has its own lowest charge there. The elements have r²SCAN's structures and magnetic orders in each method, but for weak moments and moves worth under 0.05 eV, and any change that r²SCAN found in a larger supercell is added in each. Unless it's noted otherwise, the r²SCAN and rev-vdW-DF2 values are VASP's, shifted by our DFT code's difference from it on single points in r²SCAN. The HSE06 value comes from the same code and supercells as its levels, with no dispersion forces. The rev-vdW-DF2 value comes from single points in VASP on r²SCAN's structures and spins, at each charge within 0.5 eV of the lowest in r²SCAN. HSE06's and rev-vdW-DF2's formation energies haven't been checked against measurements."], "members": [{"member": "H", "r²SCAN": -0.25, "HSE06": -0.28, "rev-vdW-DF2": -0.12}, {"member": "Li", "note": "It has no larger supercell.", "r²SCAN": -0.57, "HSE06": -0.53, "rev-vdW-DF2": -0.44}, {"member": "B", "note": "The shift of VASP's values is 0.42 eV downwards.", "r²SCAN": -1.66, "HSE06": -1.79, "rev-vdW-DF2": -1.35}, {"member": "C", "note": "The shift of VASP's values is 0.64 eV downwards.", "r²SCAN": 1.87, "HSE06": 1.64, "rev-vdW-DF2": 2.05}, {"member": "N", "note": "It was also given starting structures that our other runs suggested, which other members may have lacked. At a charge of −3 it has taken one O's site in r²SCAN, so the atom without a site is the host's.", "r²SCAN": 4.61, "HSE06": 4.67, "rev-vdW-DF2": 4.44}, {"member": "F", "note": "At a charge of +2 and +1 it has taken one O's site in r²SCAN, so the atom without a site is the host's.", "r²SCAN": -0.54, "HSE06": -0.47, "rev-vdW-DF2": -0.45}, {"member": "Na", "r²SCAN": 1.8, "HSE06": 1.95, "rev-vdW-DF2": 2.02}, {"member": "Mg", "note": "The shift of VASP's values is 0.20 eV downwards.", "r²SCAN": -0.01, "HSE06": 0.18, "rev-vdW-DF2": 0.25}, {"member": "Al", "note": "The shift of VASP's values is 0.37 eV downwards.", "r²SCAN": -1.02, "HSE06": -1.01, "rev-vdW-DF2": -0.61}, {"member": "Si", "note": "The shift of VASP's values is 0.57 eV downwards.", "r²SCAN": -0.26, "HSE06": -0.35, "rev-vdW-DF2": 0.13}, {"member": "P", "note": "The shift of VASP's values is 0.34 eV downwards.", "r²SCAN": 1.16, "HSE06": 0.99, "rev-vdW-DF2": 1.61}, {"member": "Cl", "note": "The shift of VASP's values is 0.35 eV downwards. At a charge of +1 and −1 it has taken one O's site in r²SCAN, so the atom without a site is the host's.", "r²SCAN": 3.64, "HSE06": 3.61, "rev-vdW-DF2": 3.44}, {"member": "Ar", "note": "The shift of VASP's values is 0.37 eV downwards. At a charge of +3, +2 and 0 it has taken one O's site in r²SCAN, so the atom without a site is the host's. Its charges are probably the host's.", "r²SCAN": 7.09, "HSE06": 7.14, "rev-vdW-DF2": 6.82}, {"member": "K", "note": "The shift of VASP's values is 0.40 eV downwards.", "r²SCAN": 5.05, "HSE06": 5.14, "rev-vdW-DF2": 4.85}, {"member": "Cr", "note": "HSE06's value rests on elemental Cr, and a hybrid is poorly suited to a magnetic metal. The shift of VASP's values is 0.40 eV downwards.", "r²SCAN": 1.1, "HSE06": 0.78, "rev-vdW-DF2": 1.76}, {"member": "Mn", "note": "The shift of VASP's values is 0.50 eV downwards. It has no larger supercell.", "r²SCAN": 0.17, "rev-vdW-DF2": 0.91}, {"member": "Fe", "note": "The shift of VASP's values is 0.57 eV downwards. At a charge of −2 the larger supercell gave no usable energy for its lowest state.", "r²SCAN": 1.59, "rev-vdW-DF2": 2.07}, {"member": "Co", "note": "HSE06's value rests on elemental Co, and a hybrid is poorly suited to a magnetic metal. The shift of VASP's values is 0.45 eV downwards. At a charge of 0 the larger supercell gave no usable energy for its lowest state.", "r²SCAN": 2.14, "HSE06": 1.59, "rev-vdW-DF2": 2.62}, {"member": "Ni", "note": "HSE06's value rests on elemental Ni, and a hybrid is poorly suited to a magnetic metal. The shift of VASP's values is 0.40 eV downwards.", "r²SCAN": 1.71, "HSE06": 1.24, "rev-vdW-DF2": 2.08}, {"member": "Cu", "note": "The shift of VASP's values is 0.39 eV downwards.", "r²SCAN": 2.73, "HSE06": 2.69, "rev-vdW-DF2": 3.08}, {"member": "Zn", "note": "The shift of VASP's values is 0.39 eV downwards.", "r²SCAN": 2.2, "HSE06": 2.3, "rev-vdW-DF2": 2.49}, {"member": "As", "note": "The shift of VASP's values is 0.56 eV downwards. It was also given starting structures that our other runs suggested, which other members may have lacked. At a charge of −3 it has taken one O's site in r²SCAN, so the atom without a site is the host's.", "r²SCAN": 4.11, "HSE06": 4.01, "rev-vdW-DF2": 4.18}, {"member": "Mo", "note": "HSE06's value rests on elemental Mo, and a hybrid is poorly suited to a metal with partly filled d bands. The shift of VASP's values is 0.75 eV downwards. At a charge of +6, +5, +4 and +3 it has taken one Ti's site in r²SCAN, so the atom without a site is the host's.", "r²SCAN": 2.44, "HSE06": 3.06, "rev-vdW-DF2": 2.71}, {"member": "Ru", "note": "HSE06's value rests on elemental Ru, and a hybrid is poorly suited to a metal with partly filled d bands. The shift of VASP's values is 0.62 eV downwards. It has no larger supercell. It was also given starting structures that our other runs suggested, which other members may have lacked. At a charge of +7, +6 and +5 it has taken one Ti's site in r²SCAN, so the atom without a site is the host's.", "r²SCAN": 4.38, "HSE06": 4.01, "rev-vdW-DF2": 4.94}, {"member": "Pd", "note": "HSE06's value rests on elemental Pd, and a hybrid is poorly suited to a metal with partly filled d bands. The shift of VASP's values is 0.50 eV downwards.", "r²SCAN": 3.57, "HSE06": 3.3, "rev-vdW-DF2": 3.71}, {"member": "Ag", "note": "The charge in mid-gap is +2 in r²SCAN, +1 in HSE06, +1 in rev-vdW-DF2. The shift of VASP's values is 0.46 eV downwards.", "r²SCAN": 5.39, "HSE06": 5.48, "rev-vdW-DF2": 5.38}, {"member": "Ta", "note": "The shift of VASP's values is 0.76 eV downwards. It was also given starting structures that our other runs suggested, which other members may have lacked. At a charge of +5 and +4 it has taken one Ti's site in r²SCAN, so the atom without a site is the host's.", "r²SCAN": -1.36, "rev-vdW-DF2": -0.9}, {"member": "W", "note": "The shift of VASP's values is 1.08 eV downwards. HSE06 isn't given the part of the larger supercell's change that it has already gained. It was also given starting structures that our other runs suggested, which other members may have lacked. At a charge of +6, +5, +3, +2, +1 and 0 it has taken one Ti's site in r²SCAN, so the atom without a site is the host's.", "r²SCAN": 1.06, "rev-vdW-DF2": 1.41}, {"member": "Pt", "note": "HSE06's value rests on elemental Pt, and a hybrid is poorly suited to a metal with partly filled d bands. The shift of VASP's values is 0.59 eV downwards. It has no larger supercell.", "r²SCAN": 4.11, "HSE06": 3.87, "rev-vdW-DF2": 4.26}, {"member": "Au", "note": "The shift of VASP's values is 0.59 eV downwards.", "r²SCAN": 5.67, "rev-vdW-DF2": 5.76}], "agreement": {"margin": 0.1, "all methods": {"on_each_member's_sign": {"agree": 28, "disagree": 1, "too_close_to_tell": 1}, "on_each_pair's_order": {"agree": 414, "disagree": 6, "too_close_to_tell": 15}}, "rev-vdW-DF2 against r²SCAN": {"on_each_member's_sign": {"agree": 28, "disagree": 1, "too_close_to_tell": 1}, "on_each_pair's_order": {"agree": 418, "disagree": 1, "too_close_to_tell": 16}, "mean_difference": 0.239, "mean_absolute_difference_as_percent_of_the_mean_size": 12.1, "mean_absolute_difference_in_changes_between_members_as_percent_of_their_mean_size": 10.7}, "HSE06 against r²SCAN": {"on_each_member's_sign": {"agree": 24, "disagree": 0, "too_close_to_tell": 1}, "on_each_pair's_order": {"agree": 288, "disagree": 2, "too_close_to_tell": 10}, "mean_difference": -0.0628, "mean_absolute_difference_as_percent_of_the_mean_size": 7.1, "mean_absolute_difference_in_changes_between_members_as_percent_of_their_mean_size": 10.0}}}, {"quantity": "its charge with the Fermi level in mid-gap", "methods_and_checks": ["Each member is one guest atom in a supercell at one k-point, corrected for the cell's size, and usually by a larger cell in r²SCAN, which in narrow gaps has four. With VASP its structures were searched for in PBEsol and relaxed in r²SCAN, with rVV10 where that is named. The hybrids HSE06 and DD-RSH-CAM, in our DFT code, start mainly from those and from each other's, and r²SCAN's levels are set against HSE06's band edges, so the three aren't independent. Spin–orbit coupling is left out. Where an element has several sites, members may be on different ones. A value that isn't settled is left out, and the members' own records have further doubts. On 104 measured levels r²SCAN was 14% of the gap off on average, which passed our mark. It missed on 3d metals on a site and in Ge. On 105 measured levels HSE06 was 13% of the gap off on average, which passed our mark. It missed on 3d metals on a site, on interstitials and in Ge. On 98 measured levels DD-RSH-CAM was 16% of the gap off on average, which passed our mark. It missed on 3d metals on a site, on interstitials, in Ge, on single acceptors, on interstitial hydrogen and on 3d metals. The tests of the method as it's run here weren't blind: the calculation, and our rules for which values count, were refined after results on those cases had been seen, though nothing was fitted to them. In earlier blind tests against measurement, all three passed our mark on hydrogen and missed it on single donors, and r²SCAN passed it on 3d metals and missed it on single acceptors. In the tallies, a charge of 0 or two equal charges count as too close to tell."], "members": [{"member": "H", "r²SCAN": 1.0, "HSE06": 1.0, "DD-RSH-CAM": 1.0}, {"member": "Li", "note": "It has no larger supercell.", "r²SCAN": 1.0, "HSE06": 1.0, "DD-RSH-CAM": 1.0}, {"member": "B", "r²SCAN": 3.0, "HSE06": 3.0, "DD-RSH-CAM": 3.0}, {"member": "C", "r²SCAN": 4.0, "HSE06": 4.0, "DD-RSH-CAM": 4.0}, {"member": "N", "note": "It was also given starting structures that our other runs suggested, which other members may have lacked. At a charge of −3 it has taken one O's site in r²SCAN, so the atom without a site is the host's.", "r²SCAN": 0.0, "HSE06": 0.0, "DD-RSH-CAM": 2.0}, {"member": "F", "note": "At a charge of +2 and +1 it has taken one O's site in r²SCAN, so the atom without a site is the host's.", "r²SCAN": 1.0, "HSE06": 1.0, "DD-RSH-CAM": 1.0}, {"member": "Na", "r²SCAN": 1.0, "HSE06": 1.0, "DD-RSH-CAM": 1.0}, {"member": "Mg", "r²SCAN": 2.0, "HSE06": 2.0, "DD-RSH-CAM": 2.0}, {"member": "Al", "r²SCAN": 3.0, "HSE06": 3.0, "DD-RSH-CAM": 3.0}, {"member": "Si", "r²SCAN": 4.0, "HSE06": 4.0, "DD-RSH-CAM": 4.0}, {"member": "P", "r²SCAN": 3.0, "HSE06": 3.0, "DD-RSH-CAM": 3.0}, {"member": "Cl", "note": "At a charge of +1 and −1 it has taken one O's site in r²SCAN, so the atom without a site is the host's.", "r²SCAN": 1.0, "HSE06": 1.0, "DD-RSH-CAM": 1.0}, {"member": "Ar", "note": "At a charge of +3, +2 and 0 it has taken one O's site in r²SCAN, so the atom without a site is the host's. Its charges are probably the host's.", "r²SCAN": 2.0, "HSE06": 2.0, "DD-RSH-CAM": 2.0}, {"member": "K", "r²SCAN": 1.0, "HSE06": 1.0, "DD-RSH-CAM": 1.0}, {"member": "Cr", "r²SCAN": 2.0, "HSE06": 2.0, "DD-RSH-CAM": 2.0}, {"member": "Mn", "note": "It has no larger supercell.", "r²SCAN": 3.0}, {"member": "Fe", "note": "At a charge of −2 the larger supercell gave no usable energy for its lowest state.", "r²SCAN": 3.0}, {"member": "Co", "note": "At a charge of 0 the larger supercell gave no usable energy for its lowest state.", "r²SCAN": 2.0, "HSE06": 2.0, "DD-RSH-CAM": 2.0}, {"member": "Ni", "r²SCAN": 2.0, "HSE06": 2.0, "DD-RSH-CAM": 2.0}, {"member": "Cu", "r²SCAN": 2.0, "HSE06": 2.0, "DD-RSH-CAM": 2.0}, {"member": "Zn", "r²SCAN": 2.0, "HSE06": 2.0, "DD-RSH-CAM": 2.0}, {"member": "As", "note": "It was also given starting structures that our other runs suggested, which other members may have lacked. At a charge of −3 it has taken one O's site in r²SCAN, so the atom without a site is the host's.", "r²SCAN": 3.0, "HSE06": 3.0, "DD-RSH-CAM": 3.0}, {"member": "Mo", "note": "At a charge of +6, +5, +4 and +3 it has taken one Ti's site in r²SCAN, so the atom without a site is the host's.", "r²SCAN": 6.0, "HSE06": 6.0, "DD-RSH-CAM": 5.0}, {"member": "Ru", "note": "It has no larger supercell. It was also given starting structures that our other runs suggested, which other members may have lacked. At a charge of +7, +6 and +5 it has taken one Ti's site in r²SCAN, so the atom without a site is the host's.", "r²SCAN": 3.0, "HSE06": 3.0, "DD-RSH-CAM": 3.0}, {"member": "Pd", "r²SCAN": 2.0, "HSE06": 2.0, "DD-RSH-CAM": 2.0}, {"member": "Ag", "r²SCAN": 2.0, "HSE06": 1.0, "DD-RSH-CAM": 1.0}, {"member": "Ta", "note": "It was also given starting structures that our other runs suggested, which other members may have lacked. At a charge of +5 and +4 it has taken one Ti's site in r²SCAN, so the atom without a site is the host's.", "r²SCAN": 5.0}, {"member": "W", "note": "HSE06 isn't given the part of the larger supercell's change that it has already gained. It was also given starting structures that our other runs suggested, which other members may have lacked. At a charge of +6, +5, +3, +2, +1 and 0 it has taken one Ti's site in r²SCAN, so the atom without a site is the host's.", "r²SCAN": 6.0}, {"member": "Pt", "note": "It has no larger supercell.", "r²SCAN": 2.0, "HSE06": 2.0, "DD-RSH-CAM": 2.0}, {"member": "Au", "r²SCAN": 3.0}], "agreement": {"all methods": {"on_each_member's_sign": {"agree": 24, "disagree": 0, "too_close_to_tell": 1}, "on_each_pair's_order": {"agree": 207, "disagree": 7, "too_close_to_tell": 86}}, "HSE06 against r²SCAN": {"on_each_member's_sign": {"agree": 24, "disagree": 0, "too_close_to_tell": 1}, "on_each_pair's_order": {"agree": 223, "disagree": 0, "too_close_to_tell": 77}, "mean_difference": -0.04, "mean_absolute_difference_as_percent_of_the_mean_size": 1.8, "mean_absolute_difference_in_changes_between_members_as_percent_of_their_mean_size": 6.0}, "DD-RSH-CAM against r²SCAN": {"on_each_member's_sign": {"agree": 24, "disagree": 0, "too_close_to_tell": 1}, "on_each_pair's_order": {"agree": 207, "disagree": 7, "too_close_to_tell": 86}, "mean_difference": 0.0, "mean_absolute_difference_as_percent_of_the_mean_size": 7.3, "mean_absolute_difference_in_changes_between_members_as_percent_of_their_mean_size": 23.5}}}, {"quantity": "the distance from the guest to its nearest atom at that charge, in Å", "methods_and_checks": ["It is VASP's, in the first supercell, after a search in PBEsol, and wasn't checked against measurement. Each functional relaxes from the last one's structure, and stops once it's predicted to gain under 8 meV more (16 in r²SCAN, after its first step), so distances may be a few hundredths of an Å off its own minimum, or still the last one's."], "members": [{"member": "H", "r²SCAN": 0.97}, {"member": "Li", "note": "It has no larger supercell.", "r²SCAN": 1.92}, {"member": "B", "r²SCAN": 1.36}, {"member": "C", "r²SCAN": 1.28}, {"member": "N", "note": "It was also given starting structures that our other runs suggested, which other members may have lacked. At a charge of −3 it has taken one O's site in r²SCAN, so the atom without a site is the host's.", "r²SCAN": 1.31}, {"member": "F", "note": "At a charge of +2 and +1 it has taken one O's site in r²SCAN, so the atom without a site is the host's.", "r²SCAN": 2.08}, {"member": "Na", "r²SCAN": 2.06}, {"member": "Mg", "r²SCAN": 1.92}, {"member": "Al", "r²SCAN": 1.78}, {"member": "Si", "r²SCAN": 1.68}, {"member": "P", "r²SCAN": 1.54}, {"member": "Cl", "note": "At a charge of +1 and −1 it has taken one O's site in r²SCAN, so the atom without a site is the host's.", "r²SCAN": 2.35}, {"member": "Ar", "note": "At a charge of +3, +2 and 0 it has taken one O's site in r²SCAN, so the atom without a site is the host's. Its charges are probably the host's.", "r²SCAN": 2.31}, {"member": "K", "r²SCAN": 2.19}, {"member": "Cr", "r²SCAN": 1.94}, {"member": "Mn", "note": "It has no larger supercell.", "r²SCAN": 1.86}, {"member": "Fe", "note": "At a charge of −2 the larger supercell gave no usable energy for its lowest state.", "r²SCAN": 1.82}, {"member": "Co", "note": "At a charge of 0 the larger supercell gave no usable energy for its lowest state.", "r²SCAN": 1.86}, {"member": "Ni", "r²SCAN": 1.87}, {"member": "Cu", "r²SCAN": 1.92}, {"member": "Zn", "r²SCAN": 1.96}, {"member": "As", "note": "It was also given starting structures that our other runs suggested, which other members may have lacked. At a charge of −3 it has taken one O's site in r²SCAN, so the atom without a site is the host's.", "r²SCAN": 1.76}, {"member": "Mo", "note": "At a charge of +6, +5, +4 and +3 it has taken one Ti's site in r²SCAN, so the atom without a site is the host's."}, {"member": "Ru", "note": "It has no larger supercell. It was also given starting structures that our other runs suggested, which other members may have lacked. At a charge of +7, +6 and +5 it has taken one Ti's site in r²SCAN, so the atom without a site is the host's.", "r²SCAN": 1.94}, {"member": "Pd", "r²SCAN": 2.01}, {"member": "Ag", "r²SCAN": 2.09}, {"member": "Ta", "note": "It was also given starting structures that our other runs suggested, which other members may have lacked. At a charge of +5 and +4 it has taken one Ti's site in r²SCAN, so the atom without a site is the host's."}, {"member": "W", "note": "HSE06 isn't given the part of the larger supercell's change that it has already gained. It was also given starting structures that our other runs suggested, which other members may have lacked. At a charge of +6, +5, +3, +2, +1 and 0 it has taken one Ti's site in r²SCAN, so the atom without a site is the host's."}, {"member": "Pt", "note": "It has no larger supercell.", "r²SCAN": 2.03}, {"member": "Au", "r²SCAN": 1.99}]}]}